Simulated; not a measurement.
{"step": "BH3* + Cl* → BH2* + HCl*", "face": "Ru(0001)", "about": "Part of a network of reactions for the thermal atomic layer deposition of Ru on itself. The slab was cut from the crystal at rev-vdW-DF2's lattice (a = 2.711, c = 4.276 Å), and is 6.4 Å thick, with its lowest 50% of atoms held. In rev-vdW-DF2's tests of this slab with Cl, CO and an adatom, a finer k-mesh than the energies' moved an energy of adsorption by up to 0.01 eV (0.5%), a wider cell (where the site was the same) by 0.01 eV (0.6%), and more held layers by 0.07 eV (3.3%), where the percentages are of those energies' mean size.", "method": "Plane-wave PAW DFT in our DFT code. rev-vdW-DF2 made the structures and vibrations, from starts that learned potentials proposed, and r²SCAN+rVV10, optB88-vdW and RPBE are single points on those structures. optB88-vdW is close kin to rev-vdW-DF2, so their agreement shows little, and RPBE has no dispersion, so it binds large fragments too weakly. A star marks what is adsorbed. Each fragment is alone in its cell on a clean face, where a film that grows is crowded and rough. Energies are electronic, with no zero-point energy unless they say so. The slab is Ru64, with its lowest 32 atoms held, in a cell of 1.02 nm² by 22.5 Å, with a dipole correction. Its k-mesh is 2×2 shifted for structures and 3×3 shifted for energies, which are extrapolated from a Gaussian smearing of 0.2 eV. Each energy had a search for lower electronic states. rev-vdW-DF2's also tested for a magnet, and the other methods have spin only where it found one. Wavenumbers are with the slab held still, so by the reduced mass the stretch of a bond to one of its atoms is too low, by up to about half where that atom is much the lighter. Reactants and products are each at their lowest found, and apart, from runs that aren't among those timed here. Atoms count as bonded within 1.22 times the sum of their covalent radii plus 0.1 Å, and hollows of different stacking aren't told apart.", "search": "The learned potential PET-MAD began 36 scans and 80 guesses with the bonds half made, and refined the lowest, which it also tried at 24 other places. Another learned potential climbed from 32 copies of the lowest tops. DFT tried 2 of the lowest paths, and a lower one may exist. Moves between sites and conformers are taken to be faster than the step. One calculator jumped between all these structures, which is the likely cause of any warning on its trajectory's energy.", "known_errors": ["Against 15 barriers of small molecules on Ru, Rh, Ir and NiAl, derived from measurements (three are those of functionals that match molecular beams, one of them RPBE), the mean absolute error was 0.41 eV (46% of the mean size) in rev-vdW-DF2, 0.50 (55%) in r²SCAN+rVV10, 0.35 (39%) in optB88-vdW and 0.16 (18%) in RPBE. On average rev-vdW-DF2 put the 7 from the gas 0.56 eV (77%) too low, the 5 splittings on the surface 0.29 eV (31%) too low and the 3 recombinations 0.28 eV (22%) too high. In rev-vdW-DF2, 29 differences between them of over 0.2 eV (0.87 on average) were 58% off, and 86% had the right sign. So rev-vdW-DF2 missed our pass mark (0.2 eV and 25%, with differences under 50% off and 85% right in sign). RPBE met it. Trends between faces are barely tested. No measured case had a halogen, a precursor or a large ligand, or was on Mo or a silicide.", "A random 162 steps were searched again on PET-MAD alone, about three times as hard and from another seed. In rev-vdW-DF2 its top was over 0.1 eV lower (about 14% of a typical barrier) in 24, and that much higher in 11. Only 10 of the lower ones were converged saddles that lead to the products, and those were at most 0.5 eV lower.", "As a test of the program alone, VASP made r²SCAN+rVV10 single points on the same structures for 1099 steps of smaller fragments without spin. Its barriers differed from our DFT code's by a mean 0.004 eV (0.6% of their mean size), and by at most 0.03."], "outcome": "On the lowest proposed path DFT found no saddle, and its products relaxed straight back to the reactants. The path may rise further, so the barrier is a lower bound for it. The top is no stationary point: DFT relaxed it with its reacting coordinates held where PET-MAD's path was highest, and with springs on any other bond within the adsorbate that was about to part.", "top_above_the_reactants_eV": {"rev-vdW-DF2": 2.18, "r²SCAN+rVV10": 2.35, "optB88-vdW": 2.1, "RPBE": 1.86, "range": "0.49 eV, 23% of their mean size (0.25 eV without RPBE)"}, "reaction_energy_eV": {"rev-vdW-DF2": 2.08, "r²SCAN+rVV10": 2.24, "optB88-vdW": 2.03, "RPBE": 1.91, "range": "0.33 eV, 16% of their mean size (0.21 eV without RPBE)", "signs": "agree"}, "rates": {"about": "By transition-state theory, at kT/h over the highest in free energy of the top and the two sides, with no tunnelling, diffusion or count of equivalent paths. Where two fragments meet, a constant is per site, and is to be multiplied by both coverages. The adsorbate's atoms vibrate harmonically on a rigid slab, with imaginary modes and those under 50 cm⁻¹ raised to that, which understates the entropy of what is loosely bound.", "°C": [200, 300, 400], "forward": {"rev-vdW-DF2_zero_point_change_to_the_top_eV": -0.11, "rev-vdW-DF2_prefactor_over_the_top_at_300_°C_per_s": "6.1e+14", "log10_rate_constant_per_s": {"rev-vdW-DF2": [-7.4, -3.4, -0.6], "r²SCAN+rVV10": [-9.3, -5.0, -1.9], "optB88-vdW": [-6.6, -2.8, 0.0], "RPBE": [-5.0, -1.4, 1.2], "range": [4.3, 3.6, 3.1], "range_without_RPBE": [2.7, 2.2, 1.9]}}, "backward": {"rev-vdW-DF2_zero_point_change_to_the_top_eV": -0.04, "rev-vdW-DF2_prefactor_over_the_top_at_300_°C_per_s": "1.1e+13", "log10_rate_constant_per_s": {"rev-vdW-DF2": [12.5, 12.6, 12.7], "r²SCAN+rVV10": [12.2, 12.4, 12.5], "optB88-vdW": [12.7, 12.8, 12.9], "RPBE": [13.0, 13.1, 13.1], "range": [0.8, 0.7, 0.6], "range_without_RPBE": [0.5, 0.4, 0.4]}}}, "in_rev-vdW-DF2": {"apart": {"BH3*": "B to 3 Ru; H to 1 Ru (×3)", "Cl*": "Cl to 3 Ru", "BH2*": "B to 3 Ru; H to 1 Ru (×2)", "HCl*": "Cl to 1 Ru"}, "along_the_path": {"before": {"eV_against_the_top_on_the_structures_mesh": -2.17, "parting_B1–H3_Å": 1.31, "forming_H3–Cl5_Å": 3.33, "bonded": "B to 3 Ru; H to 1 Ru (×3); Cl to 3 Ru"}, "top": {"eV_against_the_top_on_the_structures_mesh": 0.0, "parting_B1–H3_Å": 3.05, "forming_H3–Cl5_Å": 1.32, "bonded": "B to 3 Ru; H to 1 Ru (×2)"}}, "at_the_top": {"bonds_to_the_slab_Å": {"B1–Ru(s)": [2.09, 2.09, 2.1], "H2–Ru(s)": [1.85], "H4–Ru(s)": [1.85]}, "own_bonds_Å": {"B1–H2": 1.31, "B1–H4": 1.32, "H3–Cl5": 1.32}, "bader_charge_e": -0.25, "bader_charges_e": {"B1": 0.63, "H2": -0.41, "H3": 0.26, "H4": -0.41, "Cl5": -0.33}, "work_function_eV": {"clean": 5.3, "with_it": 5.28}, "d_band_centre_of_the_bonded_atoms_when_clean_eV": -1.46, "largest_move_of_a_slab_atom_Å": 0.1, "wavenumbers_cm-1": "109i 71i 40 67 130 374 404 509 518 618 814 1133 1801 1853 2300", "structure_Å": "B1 0.00 0.00 1.34; H2 -0.08 1.21 1.85; H3 -2.50 -1.51 2.24; H4 1.01 -0.68 1.84; Cl5 -3.00 -2.37 3.11; Ru(s) 1.42 -0.83 0.05; Ru(s) 0.00 1.64 0.05; Ru(s) -1.44 -0.83 0.06"}}, "notes": ["In RPBE the top lies below the reactants or the products, so the barrier is only the rise to the higher of those."], "run_times": ["a search for a fragment's poses with the learned potential PET-MAD (68 atoms): 91 s on 16 vCPUs (AMD EPYC).", "a search for a step's saddles with the learned potential PET-MAD (69 atoms): 4,272 s on 16 vCPUs (Intel Xeon).", "rev-vdW-DF2 search for a saddle and its ends in our DFT code, with the learned potential PET-MAD choosing the steps (69 atoms): 1,860 s on 16 vCPUs (AMD EPYC).", "rev-vdW-DF2 relaxation of a slab in our DFT code (64 atoms): 29 s on 16 vCPUs (AMD EPYC).", "rev-vdW-DF2 single point on a slab in our DFT code, with a search for lower electronic states, 3 runs (64 to 69 atoms): 16 to 310 s each on 16 vCPUs (AMD EPYC).", "r²SCAN+rVV10 single point on a slab in our DFT code, with a search for lower electronic states, 2 runs (64 to 69 atoms): 130 to 207 s each on 16 vCPUs (AMD EPYC, Intel Xeon).", "optB88-vdW single point on a slab in our DFT code, with a search for lower electronic states, 2 runs (64 to 69 atoms): 32 to 106 s each on 16 vCPUs (AMD EPYC, Intel Xeon).", "RPBE single point on a slab in our DFT code, with a search for lower electronic states, 2 runs (64 to 69 atoms): 24 to 70 s each on 16 vCPUs (AMD EPYC, Intel Xeon).", "searches for saddles and their ends with a learned potential, and not DFT (69 atoms): 40 s on one shared H100.", "rev-vdW-DF2 force constants of an adsorbate by finite differences in our DFT code (69 atoms): 1,089 s on 16 vCPUs (Intel Xeon)."]}